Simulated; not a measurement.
{"title": "HF splitting its H–F bond, from starts over HfF and O, on bare amorphous HfO₂ (after 1 HF)", "sort": "a cation's further halogenation", "process": "chemical etching, by neutral molecules or atoms in a vacuum, with no ions, light or solvent", "equation": "*HfF + HF(g) → *HfF–F + H (on 1 O), where F96 is shared with Hf60", "notation": "A star marks an atom that is bound to the rest of the solid, a dot a dangling bond, and (g) one molecule or atom in the gas. A cation is written with every halogen that touches it, shared ones included, and without its other anions, so that isn't its valence.", "surface": "bare amorphous HfO₂. The surface had already been through *Hf + *O + HF(g) → *Hf–F + *O–H. Each earlier step gave the lowest such product that a search found, whatever its barrier.", "molecules": ["HF, hydrogen fluoride"], "series": [{"series": "A molecule parts over two of the surface's atoms (the etchant: HF; the proton's relay: none; the earlier steps: 1 × HF on one cation; the atoms to which its halves are drawn: a cation and O)", "what_changes": "the surface and its site", "here": "bare amorphous HfO₂; Hf and O"}, {"series": "A molecule parts over two of the surface's atoms (the etchant: HF; the proton's relay: none; the surface: bare amorphous HfO₂; the atoms to which its halves are drawn: Hf and O; the earlier steps' gas: HF)", "what_changes": "the number of earlier steps on that atom", "here": "1"}, {"series": "A molecule parts over two of the surface's atoms (the etchant: HX; the proton's relay: none; the surface: bare amorphous HfO₂; the earlier steps: 1 × HX on one Hf; the atoms to which its halves are drawn: Hf and O)", "what_changes": "the halogen X", "here": "F"}], "method": {"slab": "The slab was cut from a glass that the learned potential PET-MAD-S 1.6 quenched from the melt, and that r²SCAN+rVV10 relaxed to zero stress. Its lower part is held, and carries three split water molecules. That potential placed the water, and annealed the slab, and r²SCAN+rVV10 then chose among several forms. For this record DFT relaxed all but the 49 held atoms of the slab's 95 (Hf₂₈H₇O₅₉F), in a periodic cell of 11.05 by 10.82 Å at 92° (1.19 nm²) that is 25 Å high.", "dft": "Plane-wave PAW DFT, with a cutoff of 570 eV (around which the plane waves fade out), the Γ point alone, Gaussian smearing of 0.01 eV and a dipole correction. Each gas is one molecule in a box, at the same cutoff. Structures were converged on r²SCAN+rVV10's own forces, to 0.03 eV/Å unless a doubt says otherwise, by our optimiser, in which a learned potential only chooses the next point. Each energy is then a single point with a search for lower electronic states, magnetic ones included. The values in HSE06-D3(BJ), rev-vdW-DF2, RPBE and ωB97M-V are such single points on r²SCAN+rVV10's structures, and not those methods' own minima or saddles. RPBE has no dispersion term, so can put a state that dispersion binds, as it does a large adsorbed molecule, far too high.", "search": "Paths were searched with the potential PET-MAD (PET-MAD-S 1.6, learned from r²SCAN without spin), with D3(BJ) added. From 7 choices of reacting atoms it relaxed 100 poses with the bonds half made, tried to climb from 9 of them to saddles, and drove the bonds from 10 other starts, and found 14 paths, repeats included. The choices were of these sorts: over two bonded atoms; over two atoms that aren't bonded. 6 of the lowest paths were then tried in DFT. The record gives one that runs downhill from the gas if there is one, and otherwise the lowest, preferring those without side reactions. Each saddle has a negative curvature in DFT, and was followed down on both sides. A lower path, or another reaction altogether, may exist. Any barrier between the gas and the path's start wasn't searched for in DFT. Beside those counts, a second search from 27 new starts, with another learned potential, offered DFT two further paths. DFT also relaxed another form of the surface before the step, which was built with the same rearrangement as in one of the step's products.", "zero_point_terms": "They are harmonic, from the vibrations of 11 atoms at and around the reacting bonds, with all the others held.", "warnings": "The optimiser's points go through the program's interface for dynamics, which can warn of a trajectory's energy whenever the search jumps to an unrelated structure. A real change of electronic state at a given structure shows against its single point, and is then listed as a doubt."}, "known_errors": ["This sort of step hasn't been checked against measurements. Where 17 saddles from the same search were set against experiments, mostly for small molecules on silicon and metals, r²SCAN+rVV10's energy from the gas was off by 0.38 eV on average (70% of their mean size), and too low in 16.", "In a random 44 steps with a whole barrier, a harder search from another seed moved that by a mean 0.04 eV (3%), and lowered no highest saddle by over 0.05 eV, but in two it found only a barrier 0.3 or 0.5 eV (5 or 48%) higher. Of eight with a partial or stray path, it lowered one by 1.05 eV (75% of those barriers' mean). Of 11 with no barrier, it gave a saddle in one. ", "Energies are electronic ones, extrapolated to no smearing, with no zero-point, thermal or entropy terms and no spin–orbit coupling. They hold for this slab and coverage, and the slab's size wasn't varied for this case.", "A surface that earlier steps prepared may not be in its lowest form. "], "doubts": ["This is one patch of 1.2 nm² of one glass, whose sites differ from each other and from other patches'."], "reacting_bonds": {"mechanism_searched": "The molecule's F goes to Hf. Its H is drawn towards O, but may end elsewhere.", "site_and_mechanism": "over two bonded atoms", "bonds_to_form": ["Hf79–F96"], "bonds_to_break": ["F96–H97"], "pairs_that_the_search_drew_together": ["O75–H97"], "bonds_free_to_break_or_stay": ["Hf79–O75"]}, "outcome": "One saddle was found on the path. The lowest product found is another form of *HfF–F + H (on 1 O).", "values": [{"quantity": "barrier", "definition": "The energy of the saddle less that of the path's start.", "eV": {"r²SCAN+rVV10": 0.35, "HSE06-D3(BJ)": 0.43, "rev-vdW-DF2": 0.4, "RPBE": 0.6, "ωB97M-V": 0.43}, "agreement": "The slab's 4 methods with dispersion span 0.08 eV, or 23% of r²SCAN+rVV10's value.", "zero_point_term_to_add_eV": {"r²SCAN+rVV10": -0.08}}, {"quantity": "saddle's energy from the gas", "definition": "The energy of the saddle less that of the reactants apart. It's negative where the saddle lies below the gas's level.", "eV": {"r²SCAN+rVV10": -0.26, "HSE06-D3(BJ)": -0.09, "rev-vdW-DF2": -0.09, "RPBE": 0.44, "ωB97M-V": -0.14}, "agreement": "The slab's 4 methods with dispersion agree on the sign, and span 0.17 eV, or 65% of r²SCAN+rVV10's value. RPBE, without dispersion, has the opposite sign to r²SCAN+rVV10.", "zero_point_term_to_add_eV": {"r²SCAN+rVV10": 0.0}}, {"quantity": "reverse barrier", "definition": "The energy of the saddle less that of the path's end.", "eV": {"r²SCAN+rVV10": 0.29, "HSE06-D3(BJ)": 0.28, "rev-vdW-DF2": 0.22, "RPBE": 0.16, "ωB97M-V": 0.39}, "agreement": "The slab's 4 methods with dispersion span 0.17 eV, or 59% of r²SCAN+rVV10's value.", "zero_point_term_to_add_eV": {"r²SCAN+rVV10": -0.12}}, {"quantity": "adsorption energy", "definition": "The energy of the path's start less that of the reactants apart. It's negative where the gas binds, before it reacts. Only places near the reacting sites were searched.", "eV": {"r²SCAN+rVV10": -0.61, "HSE06-D3(BJ)": -0.52, "rev-vdW-DF2": -0.49, "RPBE": -0.17, "ωB97M-V": -0.57}, "agreement": "The slab's 4 methods with dispersion agree on the sign, and span 0.12 eV, or 20% of r²SCAN+rVV10's value. RPBE, without dispersion, has the same sign as r²SCAN+rVV10.", "zero_point_term_to_add_eV": {"r²SCAN+rVV10": 0.08}}, {"quantity": "reaction energy"}, {"quantity": "reaction energy to the lowest product found"}, {"quantity": "reaction energy, from a lower form of the surface"}], "rate_constants": {"about": "log₁₀ of rates in s⁻¹ over one saddle at one site, by harmonic transition-state theory. Each takes its method's energies, and r²SCAN+rVV10's quantum vibrations of the atoms that the zero-point terms cover, with those under 50 cm⁻¹ raised to that. The spread is that of the methods with dispersion. It isn't the whole error, since tunnelling, other paths, anharmonic motion and the other atoms' entropy are left out. None is given where a barrier is too low for the theory, or from a molecule that the method binds by under 3kT. They haven't been checked against measurements, and aren't rates of growth or etching.", "tables": [{"of": "From the gas over the saddle. It's for a free site and an ideal gas at 1 Torr, and holds while adsorbed molecules mostly desorb again. None is given where they would mostly fill the site.", "rates": [{"celsius": 25, "log10_per_second": {"r²SCAN+rVV10": null, "HSE06-D3(BJ)": 4.5, "rev-vdW-DF2": 4.4, "RPBE": -4.5, "ωB97M-V": null}}, {"celsius": 250, "log10_per_second": {"r²SCAN+rVV10": null, "HSE06-D3(BJ)": 3.6, "rev-vdW-DF2": 3.5, "RPBE": -1.5, "ωB97M-V": 4.1}}, {"celsius": 600, "log10_per_second": {"r²SCAN+rVV10": 4.2, "HSE06-D3(BJ)": 3.2, "rev-vdW-DF2": 3.2, "RPBE": 0.1, "ωB97M-V": 3.5}, "spread_in_decades": 1.0}]}, {"of": "From the path's start over the saddle. The molecule can desorb instead, so this doesn't rank gases by how readily they react.", "rates": [{"celsius": 25, "log10_per_second": {"r²SCAN+rVV10": 7.5, "HSE06-D3(BJ)": 6.1, "rev-vdW-DF2": 6.6, "RPBE": 3.1, "ωB97M-V": 6.0}, "spread_in_decades": 1.5}, {"celsius": 250, "log10_per_second": {"r²SCAN+rVV10": 9.4, "HSE06-D3(BJ)": 8.6, "rev-vdW-DF2": 8.9, "RPBE": null, "ωB97M-V": 8.6}, "spread_in_decades": 0.8}, {"celsius": 600, "log10_per_second": {"r²SCAN+rVV10": 10.4, "HSE06-D3(BJ)": 9.9, "rev-vdW-DF2": 10.1, "RPBE": null, "ωB97M-V": 9.9}, "spread_in_decades": 0.5}]}, {"of": "Backwards from the path's end over the saddle.", "rates": [{"celsius": 25, "log10_per_second": {"r²SCAN+rVV10": 9.8, "HSE06-D3(BJ)": 9.9, "rev-vdW-DF2": 11.0, "RPBE": null, "ωB97M-V": 8.1}, "spread_in_decades": 2.9}, {"celsius": 250, "log10_per_second": {"r²SCAN+rVV10": 11.1, "HSE06-D3(BJ)": 11.2, "rev-vdW-DF2": 11.8, "RPBE": null, "ωB97M-V": 10.1}, "spread_in_decades": 1.7}, {"celsius": 600, "log10_per_second": {"r²SCAN+rVV10": 11.8, "HSE06-D3(BJ)": 11.8, "rev-vdW-DF2": 12.2, "RPBE": null, "ωB97M-V": 11.2}, "spread_in_decades": 1.0}]}]}, "states": {"about": "All of these are r²SCAN+rVV10's, unless a key names another method. An atom's number is its place in the cell, and a bonded neighbour is any atom within about 1.3 times the sum of the covalent radii, which at a saddle can be a mere contact. Energies count from the surface before the step, with any arriving gas far away. An imaginary wavenumber is from DFT's curvature along a direction that the optimiser's model gave, so its size is a lower limit. Stiff vibrations are the harmonic ones above 1300 cm⁻¹, of the atoms around the reacting bonds alone. A slab's gap and edges are those of the whole thin slab at its k-points, surface states and underside included, so they aren't the material's own. Where a molecule has no bound empty level, its LUMO is a state of its box. The dipole is the whole cell's, and is positive where its positive end is on top.", "in_order": [{"state": "the surface before the step", "is": "a minimum", "lengths_Å": {"Hf79–O75": 2.05}, "bonded_neighbours_Å": {"O75": "Hf79 2.05, Hf60 2.11, Hf64 2.13", "Hf79": "F94 1.96, O51 1.99, O75 2.05, O78 2.13, O53 2.17, O65 2.23"}, "bader_charges_e": {"O75": -1.33, "Hf79": 2.71}, "gap_eV": {"r²SCAN+rVV10": 4.3, "HSE06-D3(BJ)": 5.38}, "band_edges_from_the_vacuum_eV": {"r²SCAN+rVV10": {"highest_filled": -7.04, "lowest_empty": -2.75}, "HSE06-D3(BJ)": {"highest_filled": -7.76, "lowest_empty": -2.38}}, "dipole_e_Å": -0.33}, {"state": "the arriving gas", "is": "a molecule of HF", "lengths_Å": {"F96–H97": 0.92}, "stiff_vibrations_per_cm": [4095], "bonded_neighbours_Å": {"F96": "H97 0.92", "H97": "F96 0.92"}, "bader_charges_e": {"F96": -0.72, "H97": 0.72}, "homo_lumo_gap_eV": {"r²SCAN+rVV10": 9.73, "HSE06-D3(BJ)": 10.74}}, {"state": "the path's start", "is": "a minimum", "energy_eV": -0.61, "lengths_Å": {"Hf79–F96": 2.88, "F96–H97": 0.95, "O75–H97": 2.96, "Hf79–O75": 2.04}, "stiff_vibrations_per_cm": [3521], "bonded_neighbours_Å": {"O75": "Hf79 2.04, Hf60 2.12, Hf64 2.13", "Hf79": "O51 1.98, O75 2.04, O78 2.11, O53 2.17, O65 2.20, F94 2.03", "F96": "H97 0.95", "H97": "F96 0.95"}, "bader_charges_e": {"O75": -1.33, "Hf79": 2.71, "F96": -0.78, "H97": 0.75, "sum over the atoms from the gas": -0.03}, "gap_eV": {"r²SCAN+rVV10": 4.28, "HSE06-D3(BJ)": 5.36}, "dipole_e_Å": -0.25}, {"state": "the saddle", "is": "a saddle", "energy_eV": -0.26, "lengths_Å": {"Hf79–F96": 2.41, "F96–H97": 1.16, "O75–H97": 1.21, "Hf79–O75": 2.18}, "angles_deg": {"H97–F96–Hf79": 70, "O75–Hf79–F96": 58}, "imaginary_wavenumber_per_cm": 475, "stiff_vibrations_per_cm": [1336, 1597], "bonded_neighbours_Å": {"O75": "H97 1.21, Hf79 2.18, Hf64 2.18, Hf60 2.19", "Hf79": "F94 1.97, F96 2.41, O51 2.01, O78 2.07, O75 2.18, O53 2.22, O65 2.24, H97 2.28", "F96": "H97 1.16, Hf79 2.41", "H97": "F96 1.16, O75 1.21, Hf79 2.28"}, "bader_charges_e": {"O75": -1.35, "Hf79": 2.74, "F96": -0.77, "H97": 0.66, "sum over the atoms from the gas": -0.11}, "gap_eV": {"r²SCAN+rVV10": 4.36, "HSE06-D3(BJ)": 5.45}, "dipole_e_Å": -0.44}, {"state": "the path's end", "is": "a minimum", "energy_eV": -0.55, "lengths_Å": {"Hf79–F96": 2.12, "F96–H97": 1.96, "O75–H97": 0.98, "Hf79–O75": 2.25}, "stiff_vibrations_per_cm": [3570], "bonded_neighbours_Å": {"O75": "H97 0.98, Hf64 2.21, Hf60 2.23, Hf79 2.25", "Hf79": "F94 1.97, F96 2.12, O78 2.05, O51 2.07, O75 2.25, O53 2.27, O65 2.29", "F96": "Hf79 2.12, Hf60 2.66", "H97": "O75 0.98"}, "bader_charges_e": {"O75": -1.31, "Hf79": 2.75, "F96": -0.79, "H97": 0.62, "sum over the atoms from the gas": -0.16}, "gap_eV": {"r²SCAN+rVV10": 4.32, "HSE06-D3(BJ)": 5.4}, "dipole_e_Å": -0.42, "other_bonds_since_the_reactants": "Hf60–F96 formed"}]}, "structures": {"about": "Positions in Å of the reacting groups and the atoms that hold them, with the vacuum along +z. The minima and saddles are r²SCAN+rVV10's. The slab is periodic in its plane, so two bonded atoms may be printed a cell apart.", "the path's start": "O51 3.75 3.03 14.73; O53 -0.10 3.10 14.15; Hf60 -0.33 1.01 14.01; Hf64 2.64 -0.65 14.88; O65 2.02 4.12 13.19; O75 1.53 1.16 15.02; O78 0.96 5.02 15.73; Hf79 1.82 3.17 15.16; F94 2.09 2.97 17.16; F96 -0.35 2.55 16.95; H97 0.49 2.61 17.38", "the saddle": "O51 3.73 2.98 14.72; O53 -0.09 3.12 14.11; Hf60 -0.34 1.04 14.00; Hf64 2.67 -0.72 14.87; O65 2.01 4.16 13.21; O75 1.53 1.12 15.13; O78 0.88 5.05 15.76; Hf79 1.81 3.27 15.25; F94 2.38 3.18 17.14; F96 0.10 2.15 16.53; H97 0.85 1.38 16.09", "the path's end": "O51 3.70 2.96 14.75; O53 -0.10 3.14 14.01; Hf60 -0.34 1.07 14.03; Hf64 2.73 -0.81 14.79; O65 2.01 4.18 13.22; O75 1.60 1.07 15.11; O78 0.84 5.08 15.77; Hf79 1.74 3.31 15.31; F94 2.37 3.11 17.17; F96 0.07 2.43 16.28; H97 1.36 0.98 16.05"}, "run_times": ["search for the lowest product with the learned potential PET-MAD and D3(BJ) (95 atoms): 249 s on 16 vCPUs (AMD EPYC).", "r²SCAN+rVV10 relaxation, with the learned potential PET-MAD choosing the steps, 10 runs (93 to 97 atoms): 40 to 182 s each on 16 vCPUs (AMD EPYC, AMD EPYC 9755, Intel Xeon, Intel Xeon 6975P-C).", "r²SCAN+rVV10 single point, with a search for lower electronic states, 13 runs (93 to 97 atoms): 87 to 225 s each on 16 vCPUs (AMD EPYC, AMD EPYC 9755, Intel Xeon, Intel Xeon 6975P-C).", "r²SCAN+rVV10 relaxation of a molecule in the DFT code, with the learned potential PET-MAD choosing the steps (2 atoms): 11 s on 8 vCPUs (AMD EPYC).", "r²SCAN+rVV10 single point of a molecule in the DFT code, with a search for lower electronic states (2 atoms): 17 s on 8 vCPUs (AMD EPYC).", "relaxations with the learned potential PET-MAD and D3(BJ) (95 atoms): 265 s on 8 vCPUs (AMD EPYC).", "search for the step's paths with the learned potential PET-MAD and D3(BJ) (97 atoms): 1,045 s on 16 vCPUs (AMD EPYC).", "starts for a second search with the learned potential PET-MAD and D3(BJ) (97 atoms): 305 s on 8 vCPUs (AMD EPYC).", "searches for saddles and their ends with a learned potential, and not DFT (97 atoms): 116 s on one shared H100.", "single points on a second search's paths with the learned potential PET-MAD and D3(BJ) (97 atoms): 153 s on 4 vCPUs (AMD EPYC).", "r²SCAN+rVV10 search for saddles and their ends in the DFT code, with the learned potential PET-MAD choosing the steps (97 atoms): 810 s on 16 vCPUs (AMD EPYC).", "rev-vdW-DF2 single point, with a search for lower electronic states, 3 runs (95 to 97 atoms): 105 to 125 s each on 16 vCPUs (AMD EPYC 9755).", "RPBE single point, with a search for lower electronic states, 3 runs (95 to 97 atoms): 52 to 71 s each on 16 vCPUs (AMD EPYC, AMD EPYC 9755).", "HSE06-D3(BJ) single point, with a search for lower electronic states, 2 runs (95 to 97 atoms): 18 to 23 s each on one H100.", "ωB97M-V single point, with a search for lower electronic states, 2 runs (95 to 97 atoms): 50 to 53 s each on one H100.", "rev-vdW-DF2 single point of a molecule in the DFT code, with a search for lower electronic states (2 atoms): 9 s on 8 vCPUs (AMD EPYC).", "RPBE single point of a molecule in the DFT code, with a search for lower electronic states (2 atoms): 6 s on 8 vCPUs (AMD EPYC).", "HSE06-D3(BJ) single point of a molecule in the DFT code, with a search for lower electronic states (2 atoms): 12 s on 8 vCPUs (AMD EPYC).", "ωB97M-V single point of a molecule in the DFT code, with a search for lower electronic states (2 atoms): 30 s on 8 vCPUs (AMD EPYC).", "HSE06-D3(BJ) single point, with a search for lower electronic states (95 atoms): 398 s on 16 vCPUs (AMD EPYC).", "ωB97M-V single point, with a search for lower electronic states (95 atoms): 4,620 s on 16 vCPUs (Intel Xeon).", "rev-vdW-DF2 single points on 3 structures in the DFT code, with a search for lower electronic states (97 atoms): 204 s on 16 vCPUs (AMD EPYC).", "RPBE single points on 3 structures in the DFT code, with a search for lower electronic states (97 atoms): 152 s on 16 vCPUs (AMD EPYC).", "HSE06-D3(BJ) single points on 3 structures in the DFT code, with a search for lower electronic states (97 atoms): 1,825 s on 16 vCPUs (Intel Xeon).", "ωB97M-V single points on 3 structures in the DFT code, with a search for lower electronic states (97 atoms): 6,774 s on 16 vCPUs (Intel Xeon).", "r²SCAN+rVV10 force constants by finite differences in the DFT code, 4 runs (95 to 97 atoms): 493 to 996 s each on 16 vCPUs (AMD EPYC, Intel Xeon).", "r²SCAN+rVV10 force constants by finite differences in the DFT code (2 atoms): 25 s on 8 vCPUs (AMD EPYC)."]}